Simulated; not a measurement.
{"material": "GdSi on BP(110)", "family": "semiconductors under one contact", "design": {"semiconductor": "BP", "face": "(110)", "contact": "GdSi"}, "name": "GdSi on BP(110)", "semiconductor": "BP", "semiconductor_face": "(110)", "contact": "GdSi", "contact_structure": "FeB type", "contact_space_group": "Pnma", "spin": "none, so any magnetic order is left out", "terminating_element": null, "segregated_element": null, "method": "Periodic cells of alternating semiconductor and contact, each with two interfaces and its own orientation of the contact, which takes the strain. The learned potential PET-MAD chose each cell's endings and arrangement. Our DFT code then relaxed all but the semiconductor's middle in r²SCAN (PAW, 480 eV). A barrier joins r²SCAN's Fermi level to the bulk's HSE06 band edges through the electrostatic potential in that middle, with spin–orbit coupling in the valence edge. It and the interface energy are means of the cell's two interfaces. The interface energy is against the bulk semiconductor and the strained contact, whose strain energy is the learned potential's, at the chemical potentials given, which are in the middle of any range that is left free, and against the pure element for any added atoms. That with no reservoir has each cell at the potentials that favour it least, of those that the two crystals allow. A relaxation has settled once its forces are under 0.12 eV/Å and the next step promises under 0.03 eV, or once they are under 0.35 eV/Å and two steps have gained under 0.03 eV.", "check_against_measurements": {"summary": "The calculated electron barriers were compared with 84 published values, for cleanly laid metals and a few silicides on 16 semiconductors, and their difference between two semiconductors under one contact was 0.42 eV off (root mean square), or 0.38 eV without two partly finished cases. Diamond, SiC, GaN and ZnO were then set aside, as their barriers had been 0.6 to 1.2 eV off in separate checks of changing the contact, and on the other eleven it was 0.30 eV off, against 0.58 eV for predicting none, with barriers that were 0.16 eV too low on average, and nearly 0.4 eV on ZnS, ZnTe and CdTe. The difference between two contacts on one III–V crystal was worse than predicting none, and so was that between two nitrides or other such compounds on Si or Ge. On Ge, counting a later comparison, six of the seven contacts that were calculated under 0.35 eV measure 0.49 to 0.60. The ordered alloys, InAs, GaSb, AlSb, AlP, BP, BAs, BeTe, CdSe, the polar faces of CdS, compound contacts on any of these but Si and Ge, hole barriers, interface energies and the effect of changing the face are unchecked.", "properties": {"electron barrier": {"bar": "missed, with an error in a change of 0.42 eV, against a bar of 0.40 and 1.50 for predicting no change, once two partly finished cases are counted", "least_change_taken_as_resolved": "0.45 eV"}}, "failed": {"a barrier's change between two contacts on one III–V crystal": "an error in a change of 0.22 eV, against a bar of 0.40 and 0.17 for predicting no change", "a barrier's change between two nitrides or other such compounds on Si or Ge": "an error in a change of 0.36 eV, against a bar of 0.40 and 0.26 for predicting no change"}}, "known_limit": "Where our DFT code holds a lanthanide's 4f shell in the core, it uses pslibrary's PAW files with an added f projector. That projector was set by agreement with VASP, so a repeat in VASP isn't wholly independent.", "notes": ["with one cell, the barrier is that of the arrangement found, and another search could give a different one", "the 4f electrons of Gd are held in the core, as for a trivalent atom", "every interface is clean and at 0 K; the search lets the outer 3 to 4 Å of each crystal mix, which for a reactive metal can take up most or all of the contact, as that may be only 11 Å thick", "the search is short and can miss the lowest arrangement, and the barriers have no image lowering or band bending", "the k-mesh is shifted to leave out the zone's centre, so states at a band's very edge aren't sampled; a negative barrier means that the Fermi level lies in the band, and its size is rough", "VASP supplied the band edges' small steps from the k-mesh to the true extrema, and the spin–orbit shift", "the learned potential was given Y in place of Gd"], "caution": "Some of these results are doubtful; see the notes after them.", "electron_barrier_eV": 1.38, "hole_barrier_eV": 0.56, "hse06_band_gap_eV": 1.95, "interface_energy_J_per_m2": 0.88, "interface_energy_with_no_reservoir_J_per_m2": 1.81, "values_are": "means over the cells", "cells_without_a_result": 0, "barrier_standard_error_eV": 0.24, "barrier_standard_error_is": "from the difference between a cell's two interfaces", "chemical_potentials_against_the_elements_eV": {"B": -0.48, "P": -0.48, "Gd": -0.91, "Si": -0.91}, "cells": [{"contact_face": "(100)", "contact_strains_percent": [1.7, -3.6], "area_angstrom2": 43.6, "formula": "B39Gd16P42Si12", "electron_barrier_eV": 1.38, "hole_barrier_eV": 0.56, "interface_energy_J_per_m2": 0.88, "rough_electron_barriers_at_the_semiconductors_upper_and_lower_faces_from_the_field_in_its_middle_eV": [1.62, 1.14], "k_mesh": [6, 4, 1], "largest_force_eV_per_angstrom": 0.041, "relaxation_settled": true, "thickest_mixed_layer_angstrom": 0.0, "contact_atoms": 28, "contact_atoms_over_3.6_angstrom_from_the_semiconductors": 20, "structure_from_the_learned_potential": {"lattice_angstrom": [[3.205, 4.532, 0.0], [-6.409, 4.532, 0.0], [-0.33, 2.182, 36.65]], "species": ["Si", "Si", "Si", "Si", "Gd", "Gd", "Gd", "P", "Gd", "P", "P", "B", "B", "P", "P", "B", "P", "B", "P", "B", "P", "B", "P", "B", "B", "P", "B", "P", "B", "P", "B", "P", "B", "P", "B", "P", "B", "P", "B", "P", "B", "P", "B", "P", "B", "P", "B", "P", "B", "P", "B", "P", "B", "P", "B", "P", "B", "P", "B", "P", "B", "P", "B", "P", "B", "P", "B", "P", "B", "P", "B", "P", "P", "B", "P", "B", "B", "P", "P", "B", "B", "B", "P", "P", "P", "B", "P", "B", "P", "Gd", "Gd", "Gd", "Gd", "Si", "Si", "Si", "Si", "Gd", "Gd", "Gd", "Gd", "Si", "Si", "Si", "Si", "Gd", "Gd", "Gd", "Gd"], "cartesian_positions_angstrom": [[-2.87, 5.347, -14.686], [0.404, 3.021, -14.633], [-5.271, 5.257, -14.068], [-2.01, 3.134, -14.036], [-0.321, 5.443, -13.118], [-3.678, 7.476, -12.751], [-3.707, 4.147, -11.794], [1.473, 4.836, -11.245], [-0.769, 2.86, -11.164], [-1.756, 6.125, -10.942], [-5.067, 5.934, -10.471], [-0.107, 0.135, -10.342], [-1.62, 6.813, -8.987], [-3.166, 3.371, -8.99], [-3.217, 7.973, -8.833], [1.6, 2.296, -8.752], [0.007, 3.402, -8.673], [-1.597, 2.412, -8.502], [-1.619, 5.691, -7.311], [-3.183, 4.522, -7.284], [-4.79, 5.644, -7.214], [-6.393, 4.522, -7.197], [1.605, 5.625, -7.167], [-0.028, 4.581, -7.161], [-1.604, 6.798, -5.648], [-3.2, 3.406, -5.643], [1.608, 2.262, -5.61], [-3.199, 7.925, -5.604], [-1.6, 2.272, -5.585], [-0.005, 3.406, -5.592], [-3.205, 4.532, -4.006], [-1.602, 5.665, -4.006], [0.0, 0.0, -4.006], [-4.807, 5.665, -4.006], [0.0, 4.532, -4.006], [-1.602, 1.133, -4.006], [-1.602, 6.798, -2.403], [-3.205, 3.399, -2.403], [1.602, 2.266, -2.403], [-3.205, 7.931, -2.403], [-1.602, 2.266, -2.403], [0.0, 3.399, -2.403], [-3.205, 4.532, -0.801], [-1.602, 5.665, -0.801], [0.0, 0.0, -0.801], [-4.807, 5.665, -0.801], [0.0, 4.532, -0.801], [-1.602, 1.133, -0.801], [-1.602, 6.798, 0.801], [-3.205, 3.399, 0.801], [1.602, 2.266, 0.801], [-3.205, 7.931, 0.801], [-1.602, 2.266, 0.801], [0.0, 3.399, 0.801], [-3.205, 4.532, 2.403], [-1.602, 5.665, 2.403], [0.0, 0.0, 2.403], [-4.807, 5.665, 2.403], [0.0, 4.532, 2.403], [-1.602, 1.133, 2.403], [-1.602, 6.798, 4.006], [-3.205, 3.399, 4.006], [1.602, 2.266, 4.006], [-3.205, 7.931, 4.006], [-1.602, 2.266, 4.006], [0.0, 3.399, 4.006], [-3.202, 4.529, 5.624], [-1.603, 5.669, 5.612], [-0.001, 0.006, 5.599], [-4.802, 5.665, 5.614], [-0.008, 4.522, 5.613], [-1.613, 1.127, 5.617], [-3.2, 7.95, 7.198], [-1.601, 6.805, 7.213], [-0.008, 3.363, 7.208], [1.615, 2.269, 7.216], [-1.628, 2.249, 7.23], [-3.214, 3.402, 7.246], [-1.589, 5.663, 8.794], [0.016, 0.038, 8.785], [-0.044, 4.481, 8.796], [-3.192, 4.56, 8.84], [1.548, 5.634, 8.855], [-4.788, 5.7, 8.862], [-3.112, 7.955, 10.343], [-4.752, 6.848, 10.413], [-0.103, 3.268, 10.424], [-1.697, 2.157, 10.484], [-3.033, 3.677, 10.643], [-1.502, 6.157, 11.553], [1.623, 4.269, 12.139], [-4.716, 5.128, 12.722], [-1.564, 2.994, 12.958], [-3.081, 7.461, 14.058], [-0.032, 5.336, 14.136], [-2.424, 5.208, 14.635], [0.869, 2.89, 14.64], [-3.947, 3.031, 15.813], [-0.716, 0.722, 15.749], [-0.741, 4.128, 16.88], [-3.936, 6.395, 16.902], [-2.369, 1.816, 18.004], [-5.578, 4.084, 18.015], [-3.145, 4.122, 18.628], [0.044, 1.835, 18.607], [-1.566, 6.341, 19.758], [1.606, 4.055, 19.722], [-1.569, 2.918, 20.813], [-4.81, 5.208, 20.841]]}, "structure_relaxed_in_r2scan": {"lattice_angstrom": [[3.205, 4.532, 0.0], [-6.409, 4.532, 0.0], [-0.283, 2.164, 36.902]], "species": ["Si", "Si", "Si", "Si", "Gd", "Gd", "Gd", "P", "Gd", "P", "P", "B", "B", "P", "P", "B", "P", "B", "P", "B", "P", "B", "P", "B", "B", "P", "B", "P", "B", "P", "B", "P", "B", "P", "B", "P", "B", "P", "B", "P", "B", "P", "B", "P", "B", "P", "B", "P", "B", "P", "B", "P", "B", "P", "B", "P", "B", "P", "B", "P", "B", "P", "B", "P", "B", "P", "B", "P", "B", "P", "B", "P", "P", "B", "P", "B", "B", "P", "P", "B", "B", "B", "P", "P", "P", "B", "P", "B", "P", "Gd", "Gd", "Gd", "Gd", "Si", "Si", "Si", "Si", "Gd", "Gd", "Gd", "Gd", "Si", "Si", "Si", "Si", "Gd", "Gd", "Gd", "Gd"], "cartesian_positions_angstrom": [[-2.871, 5.414, -14.735], [0.405, 3.097, -14.691], [-5.265, 5.322, -14.141], [-2.036, 3.189, -14.17], [-0.325, 5.487, -13.124], [-3.668, 7.557, -12.775], [-3.725, 4.186, -11.844], [1.434, 4.893, -11.217], [-0.734, 2.875, -11.235], [-1.79, 6.145, -10.905], [-5.067, 5.95, -10.435], [-0.116, 0.142, -10.332], [-1.632, 6.806, -8.972], [-3.174, 3.365, -8.992], [-3.222, 7.979, -8.811], [1.596, 2.307, -8.72], [0.003, 3.423, -8.7], [-1.604, 2.417, -8.474], [-1.624, 5.686, -7.292], [-3.185, 4.519, -7.267], [-4.786, 5.651, -7.204], [-6.393, 4.526, -7.184], [1.602, 5.618, -7.16], [-0.035, 4.578, -7.146], [-1.609, 6.797, -5.64], [-3.203, 3.399, -5.64], [1.61, 2.262, -5.603], [-3.199, 7.929, -5.597], [-1.605, 2.275, -5.583], [-0.006, 3.401, -5.594], [-3.205, 4.532, -4.006], [-1.602, 5.665, -4.006], [0.0, 0.0, -4.006], [-4.807, 5.665, -4.006], [0.0, 4.532, -4.006], [-1.602, 1.133, -4.006], [-1.602, 6.798, -2.403], [-3.205, 3.399, -2.403], [1.602, 2.266, -2.403], [-3.205, 7.931, -2.403], [-1.602, 2.266, -2.403], [0.0, 3.399, -2.403], [-3.205, 4.532, -0.801], [-1.602, 5.665, -0.801], [0.0, 0.0, -0.801], [-4.807, 5.665, -0.801], [0.0, 4.532, -0.801], [-1.602, 1.133, -0.801], [-1.602, 6.798, 0.801], [-3.205, 3.399, 0.801], [1.602, 2.266, 0.801], [-3.205, 7.931, 0.801], [-1.602, 2.266, 0.801], [0.0, 3.399, 0.801], [-3.205, 4.532, 2.403], [-1.602, 5.665, 2.403], [0.0, 0.0, 2.403], [-4.807, 5.665, 2.403], [0.0, 4.532, 2.403], [-1.602, 1.133, 2.403], [-1.602, 6.798, 4.006], [-3.205, 3.399, 4.006], [1.602, 2.266, 4.006], [-3.205, 7.931, 4.006], [-1.602, 2.266, 4.006], [0.0, 3.399, 4.006], [-3.204, 4.53, 5.615], [-1.605, 5.665, 5.605], [-0.001, 0.008, 5.588], [-4.802, 5.665, 5.606], [-0.011, 4.521, 5.606], [-1.614, 1.125, 5.61], [-3.201, 7.957, 7.18], [-1.605, 6.812, 7.192], [-0.013, 3.362, 7.194], [1.612, 2.273, 7.203], [-1.627, 2.242, 7.22], [-3.214, 3.393, 7.225], [-1.599, 5.66, 8.768], [0.024, 0.039, 8.764], [-0.047, 4.469, 8.787], [-3.202, 4.556, 8.811], [1.544, 5.628, 8.84], [-4.791, 5.703, 8.829], [-3.088, 7.921, 10.288], [-4.739, 6.819, 10.43], [-0.094, 3.259, 10.395], [-1.711, 2.157, 10.486], [-3.014, 3.733, 10.624], [-1.4, 6.147, 11.509], [1.677, 4.249, 12.123], [-4.646, 5.121, 12.701], [-1.558, 3.026, 12.939], [-3.088, 7.496, 14.125], [0.03, 5.323, 14.198], [-2.388, 5.218, 14.652], [0.875, 2.906, 14.664], [-3.909, 3.067, 15.918], [-0.692, 0.751, 15.88], [-0.701, 4.177, 16.957], [-3.894, 6.436, 16.977], [-2.342, 1.846, 18.145], [-5.551, 4.113, 18.158], [-3.093, 4.177, 18.725], [0.097, 1.885, 18.71], [-1.527, 6.364, 19.911], [1.622, 4.095, 19.89], [-1.544, 2.949, 20.968], [-4.764, 5.239, 20.981]]}}], "notes_on_the_results": {"notes": ["in cell 1 the two interfaces together are rich in the semiconductor's anions, as the search could choose among a face's endings and add atoms; a real contact with fewer to draw on could have another barrier", "at hole barriers under 0.37 eV the Fermi level is inside r²SCAN's own valence band, whose holes may hold the barrier up", "the search could add or remove atoms at the chemical potentials given, as if from a reservoir, and the interface energy includes what that gained; had the two crystals been their only source, with pure elements left over, the same cells would give 1.81 J/m², or less if those elements reacted in turn"]}, "run_times": ["structure search with the learned potential PET-MAD, 2 runs (100 to 109 atoms): 543 to 714 s each on 16 vCPUs (AMD EPYC).", "r²SCAN relaxation in our DFT code (109 atoms): 104 s on 16 vCPUs (AMD EPYC).", "r²SCAN single point in our DFT code (109 atoms): 159 s on 16 vCPUs (AMD EPYC)."]}